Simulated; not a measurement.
{"formula": "Y4NSe2S", "space_group": "P2/m", "property": "Bader charges", "method": {"name": "r²SCAN, with Bader's analysis of the density", "program": "our DFT code", "known_error": "In our tests on over 100 crystals, our DFT code's and VASP's mean charges of an element differed by 0.01 e in the median, and by about 0.3 e at most, in perchlorates, where our DFT code's match a calculation with all the electrons."}, "notes": ["Sites are numbered by element in the order of the structure's list, and are given only where an element's atoms differ by 0.05 e or more.", "A Bader charge is not an oxidation state: in a salt it's usually smaller, and in an alloy it also counts how the atoms share the space.", "Our own script averages the atoms' charges, and gives any maximum of the density on a bond between two like atoms of a non-metal or metalloid to those atoms.", "Electrons between the atoms, as in an electride, count as an atom's unless the density has a maximum there."], "structure": {"cell": {"a": 6.695, "b": 3.817, "c": 6.882, "beta": 108.5}, "sites": [["Y", "2m", 0.235, 0, 0.788], ["Y", "2n", 0.2134, 0.5, 0.2042], ["N", "1a", 0, 0, 0], ["Se", "1f", 0, 0.5, 0.5], ["Se", "1g", 0.5, 0, 0.5], ["S", "1e", 0.5, 0.5, 0]], "relaxed_in": "r²SCAN", "starting_structure": "a calculated one from the Alexandria database"}, "values": {"mean_charges_e": {"Y": 1.72, "N": -2.12, "Se": -1.51, "S": -1.75}, "charges_of_unlike_sites_e": {"Se1": -1.55, "Se2": -1.47}, "mean_basin_volumes_Å3": {"Y": 15.3, "N": 18.5, "Se": 30.6, "S": 25.9}}, "ground_state": {"method": "r²SCAN", "program": "our DFT code", "energy_above_hull_meV_per_atom": 46, "magnetic_order": "none"}, "run_times": {"this_property": ["Our DFT code, r²SCAN single point with Bader charges (8 atoms, 560 k-points): 11 s on 16 vCPUs (AMD EPYC)."]}}